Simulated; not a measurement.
{"formula": "Pd3Ag2S", "space_group": "P4_132", "property": "surface energy and work function", "of": {"face": "(1 1 0)", "terminations": ["Ag2S, with 2 Pd at 0.36 Å beneath it as cut", "2 Ag, with 2 Pd at 0.32 Å beneath it as cut"]}, "method": {"name": "r²SCAN on a slab", "program": "dft", "known_error": "In our r²SCAN tests, work functions were 0.2 eV too low on average and up to 0.7 (37 faces of 16 crystals), and five elements' mean surface energies within 21% of measurement; compounds' are untested."}, "notes": ["The surface stress is rough: in our test on one face of a metal, it went from 0.8 to 1.9 N/m with the mesh and the thickness.", "The cut breaks 29.3 Pd–Ag (2.97 to 3.07 Å), 10.7 Pd–Pd (3.00 Å), 5.3 Ag–Ag (2.75 Å) and 5.3 Pd–S (2.30 Å) bonds per nm², for the two new faces together.", "The slab's two sides differ, so its energy and stress are their means, and any pair of numbers is in the order of the terminations.", "The slab is bare and stoichiometric. A learned potential (PET-OMat) chose its cut and starting positions, from which r²SCAN relaxed it, with its middle held. A reconstruction may have been missed, and no other thickness was tried."], "values": {"mean_surface_energy_J_per_m2": 1.02, "work_function_eV": [4.52, 4.42], "mean_tensile_surface_stress_averaged_over_directions_N_per_m": 1.2, "outer_atoms_move_out_from_slab_middle_A": [{"Ag": -0.24, "S": 0.17}, {"Ag": -0.38}]}, "structure": {"cell": {"a": 7.284}, "sites": [["Pd", "12d", 0.125, 0.1946, 0.4446], ["Ag", "8c", 0.0586, 0.0586, 0.0586], ["S", "4a", 0.375, 0.375, 0.375]], "relaxed_in": "r²SCAN", "starting_structure": "a calculated one from the Materials Cloud three-dimensional crystals database, as copied in the data set Massive Atomic Diversity", "slab": {"atoms": 48, "thickness_A": 10.3, "surface_cell": {"a": 7.28, "b": 10.3, "gamma": 90.0}}}, "ground_state": {"method": "r²SCAN", "program": "dft", "energy_above_hull_meV_per_atom": 0, "magnetic_order": "none"}, "notes_on_the_results": {"notes": ["Another cut of this face gives 1.01 J/m², as the mean of its two sides.", "Another cut of this face gives 1.02 J/m²."]}, "run_times": {"this_property": ["The learned potential PET-OMat, first guess at the structure, which DFT may not use (24 atoms): 8 s on 4 vCPUs (Intel Xeon).", "The learned potential PET-OMat, screening and relaxations of candidate slabs, 4 runs: from 84 s (at most 122 atoms, 2 faces) to 2.2 min (at most 112 atoms, 5 faces) on 16 vCPUs, summing to 7.0 min.", "r²SCAN relaxation in a fixed cell, 3 runs (48 atoms, cell with vacuum): from 62 s (20 k-points, 4 steps) to 96 s (20 k-points, 5 steps) on 16 vCPUs (AMD EPYC), summing to 4.0 min.", "r²SCAN single point, 3 runs (48 atoms, cell with vacuum): from 95 s (48 k-points) to 1.8 min (64 k-points) on 16 vCPUs (AMD EPYC), summing to 5.1 min.", "r²SCAN single point, 6 runs: from 3.2 min (24 atoms, 576 k-points) to 8.8 min (24 atoms, 624 k-points) on 4 vCPUs, summing to 33 min.", "r²SCAN relaxation in a fixed cell, 2 runs (cell with vacuum): 85 s (48 atoms, 20 k-points, 4 steps) and 2.9 min (72 atoms, 16 k-points, 5 steps) on 16 vCPUs.", "r²SCAN relaxation in a fixed cell (72 atoms, 16 k-points, cell with vacuum, 4 steps): 6 s on one H100 GPU.", "Together these used 7.6 vCPU-hours and 6 s of an H100.", "These runs were for 6 cuts of its faces together."]}}